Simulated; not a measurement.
{"material": "amorphous SiO₂/largely crystalline HfO₂ with an oxide layer of 50% Ge and 50% Ra", "family": "dipole layers between amorphous silica and largely crystalline hafnia", "design": {"dopant": "Ra", "codopant": "Ge", "share": 50}, "added_cations_1e14_per_cm2": {"Ge": 3.63, "Ra": 3.63}, "method": "Learned potentials made this structure. NEP89 quenched the two films, and PET-MAD relaxed them, and then, with every mass set to 25 u, melted the middle of the stack at 5000 K, held it at 3200 K for 4.5 ps, cooled it to 1400 K in 9 ps and then to 100 K, and relaxed it. r²SCAN at 500 eV (PAW, Γ point, dipole correction) then relaxed it for up to 12 steps, towards 0.12 eV/Å. Atoms tagged 0 stayed where the potentials put them, and those tagged 2 moved as one body. The undoped stacks' and crystalline oxides' values were calculated beforehand in the DFT code, with the same PAW files. A threshold shift is the vacuum step of a blank, which is the same stack with a layer of HfO₂, less this stack's.", "check_against_measurements": "This method missed its check: for six elements, differences between mean shifts were 0.32 V off, where 0.25 was allowed and predicting no change gives 0.44. That supports a large change's direction, and not its size. The other quantities are unchecked. No measured shift was compared for Ge. No measured shift was compared for Ra.", "limits": "There is no silicon channel, gate metal or fixed charge, and the layer was put at the interface by hand. The potentials have no explicit long-range electrostatics. PET-MAD's energies favour large dipoles more than r²SCAN's do, so it probably exaggerates differences between layers. The slab's free faces can set its gap. The melt's height is fixed by an assumed volume for each oxide, which the added thickness mostly repeats.", "note": "This is one small glass. Its step scatters from glass to glass by 0.6 to 1.2 V, depending on the layer, so only the mean of many is a prediction. A state's shares are as the DFT code divides it among the atoms, and another division would give other shares.", "zero_of_the_shifts": "The blank only adds HfO₂ to HfO₂, which should shift nothing, yet its vacuum step lies 0.26 ± 0.05 V from that of the stack with no layer, for an unknown cause. So the zero of these shifts is unsure by about that much, and those from the blank were mostly more negative than the measured ones.", "threshold_shift_of_all_cells_V": {"mean": -0.895, "standard_error": 0.082, "cells": 118, "mean_from_the_stack_with_no_layer": -0.644}, "r2SCAN": {"vacuum_step_hafnia_less_silica_eV": -0.714, "slab_gap_eV": 3.071, "highest_filled_state_shares": {"O": 0.94, "Si": 0.0, "Hf": 0.04, "Ra": 0.03, "Ge": 0.0}, "lowest_empty_state_shares": {"O": 0.58, "Si": 0.02, "Hf": 0.13, "Ra": 0.06, "Ge": 0.21}, "threshold_shift_V": -0.806, "largest_force_left_eV_per_angstrom": 0.1, "dopants": {"Ge": {"effective_coordination_number": 4.12, "oxygen_bond_angstrom": 1.772, "share_of_its_oxygens_on_Si": 0.4, "share_of_its_oxygens_on_Hf": 0.47}, "Ra": {"effective_coordination_number": 6.84, "oxygen_bond_angstrom": 2.861, "share_of_its_oxygens_on_Si": 0.08, "share_of_its_oxygens_on_Hf": 0.85}}, "Si_O_Si_bridges": 44, "oxygens_on_one_Si": 8, "O_O_bonds": 0}, "structure_from_the_learned_potentials": {"cell_angstrom": [10.5, 10.5, 30.0], "elements": "O Si O Si O O O Si O O Si Si O O Si Si O Si O Si O O O O O O Si O O Si Si O Si O O O O O O O O O Si O Si Si Si Si O O O O O O O O Si Si O O O O Si Si O O Si O O O O Si O O Hf O Hf O O O O O O O Hf Hf O Hf O O O O O O O O O O O Hf O Hf O O O Hf Hf O Hf O Hf O O O O Hf O O O O O Hf Hf Hf O Hf O Hf O O O O O Hf Hf O Hf Hf Hf O Hf O Hf O O O O O Ra O O Ge O Ra O Ra O Ge Ra O O Ge O Ge", "tags": "10011010111001110001011000111001110010000001100101111000100010110011111012112111111111122212211122222221211122212221212122211111222121122221112211111111111111111111", "positions_angstrom": [[4.656, 3.076, 12.41], [8.084, 5.656, 6.806], [2.458, 1.23, 8.002], [1.874, 3.557, 11.584], [4.082, 6.079, 10.12], [4.621, 7.228, 5.711], [2.332, 3.218, 10.064], [8.967, 0.831, 7.39], [0.303, 6.513, 15.806], [5.96, 8.125, 10.81], [2.533, 0.782, 11.641], [7.81, 8.662, 7.007], [7.625, 8.585, 8.64], [8.678, 6.288, 11.058], [3.123, 6.299, 11.414], [6.637, 9.206, 9.783], [8.011, 5.58, 8.434], [2.859, 3.557, 5.973], [8.404, 7.239, 6.479], [8.036, 5.583, 12.382], [5.014, 1.647, 7.449], [8.755, 6.127, 13.741], [0.31, 3.744, 11.886], [6.356, 9.006, 6.375], [0.539, 3.223, 8.17], [4.599, 8.04, 8.174], [5.288, 1.897, 11.446], [9.27, 4.056, 9.904], [6.45, 5.878, 12.264], [5.016, 5.669, 6.125], [3.93, 6.607, 8.6], [7.489, 10.157, 10.767], [1.236, 7.389, 9.422], [2.614, 4.906, 12.068], [9.648, 1.973, 6.442], [4.716, 5.544, 7.703], [1.496, 0.697, 10.412], [10.43, 6.488, 9.158], [6.643, 5.344, 6.041], [5.637, 10.237, 8.964], [2.336, 6.854, 8.358], [2.965, 3.714, 7.584], [6.07, 1.26, 8.596], [5.882, 2.398, 14.794], [5.687, 7.312, 12.196], [10.417, 3.417, 6.652], [4.815, 8.59, 6.645], [8.676, 0.256, 11.668], [9.85, 0.458, 8.685], [9.948, 9.868, 11.182], [8.496, 0.192, 13.305], [9.087, 1.762, 11.225], [1.825, 7.142, 10.933], [3.967, 4.629, 5.378], [7.546, 1.38, 7.948], [0.984, 8.976, 9.25], [6.691, 8.765, 14.862], [3.644, 0.997, 6.86], [3.87, 9.921, 6.43], [9.304, 4.615, 6.421], [4.097, 0.789, 11.235], [1.226, 3.705, 5.669], [9.112, 5.646, 9.614], [9.352, 3.326, 11.328], [8.76, 9.914, 6.602], [3.258, 1.998, 5.613], [0.273, 10.277, 9.836], [6.278, 8.018, 13.52], [5.867, 2.197, 9.952], [8.25, 3.973, 12.338], [3.312, 1.297, 14.816], [2.073, 2.758, 8.537], [8.086, 1.399, 15.416], [3.248, 9.132, 22.8], [10.2, 3.864, 20.379], [9.441, 3.969, 15.64], [1.495, 8.018, 23.086], [8.479, 8.132, 20.958], [5.094, 5.27, 21.053], [1.434, 8.051, 20.897], [7.448, 0.323, 19.918], [9.628, 9.3, 17.119], [3.061, 1.697, 18.141], [3.55, 6.766, 19.184], [3.2, 5.514, 20.603], [3.138, 2.0, 20.072], [10.027, 1.278, 16.975], [10.246, 0.105, 24.189], [8.494, 4.203, 24.615], [4.993, 4.202, 24.622], [6.063, 10.247, 14.642], [8.497, 1.397, 24.564], [1.498, 9.457, 24.612], [6.811, 4.32, 19.347], [8.881, 5.427, 20.652], [1.302, 2.642, 20.887], [10.245, 9.133, 22.799], [8.494, 9.455, 24.614], [4.995, 6.645, 24.565], [3.247, 5.352, 24.191], [10.242, 1.355, 22.604], [3.248, 0.102, 24.191], [1.492, 6.646, 24.557], [8.613, 2.676, 20.96], [1.491, 1.398, 24.561], [8.058, 7.886, 17.288], [10.246, 6.985, 20.438], [1.025, 5.397, 20.395], [6.746, 0.103, 24.191], [3.248, 3.883, 22.8], [8.494, 2.767, 23.089], [8.286, 8.815, 15.206], [6.742, 3.884, 22.801], [3.247, 1.356, 22.609], [4.996, 9.454, 24.618], [3.29, 8.787, 19.801], [6.74, 6.606, 22.609], [5.002, 8.108, 21.057], [6.743, 9.134, 22.799], [2.228, 8.738, 18.054], [10.245, 6.605, 22.604], [8.494, 8.018, 23.088], [6.744, 5.352, 24.193], [0.765, 8.138, 16.97], [5.032, 2.292, 20.779], [9.623, 0.048, 15.381], [6.954, 7.441, 19.002], [6.591, 9.102, 20.304], [1.498, 4.204, 24.614], [3.247, 6.606, 22.607], [4.999, 1.396, 24.567], [5.038, 9.614, 19.113], [8.497, 6.644, 24.558], [6.867, 5.889, 20.542], [8.678, 2.682, 17.02], [10.246, 3.881, 22.799], [4.995, 8.016, 23.09], [1.497, 2.767, 23.087], [10.246, 5.352, 24.188], [6.198, 8.223, 16.332], [6.864, 2.323, 19.994], [9.867, 3.427, 18.5], [4.994, 2.766, 23.091], [6.744, 1.358, 22.607], [6.529, 1.378, 12.343], [2.278, 10.121, 12.759], [1.206, 9.494, 15.392], [4.092, 7.094, 12.444], [1.594, 3.142, 16.622], [3.233, 3.991, 19.366], [8.073, 6.127, 16.492], [1.917, 0.279, 14.334], [9.983, 7.323, 18.465], [4.993, 0.531, 17.001], [2.238, 2.204, 12.423], [5.017, 5.213, 17.452], [3.702, 4.026, 15.209], [9.338, 5.671, 15.33], [10.341, 0.18, 20.146], [6.996, 2.158, 17.962], [0.468, 1.228, 14.417], [4.294, 2.823, 14.149], [2.521, 0.064, 20.254], [6.963, 1.151, 14.027]]}, "structure_after_r2SCAN": {"cell_angstrom": [10.5, 10.5, 30.0], "elements": "O Si O Si O O O Si O O Si Si O O Si Si O Si O Si O O O O O O Si O O Si Si O Si O O O O O O O O O Si O Si Si Si Si O O O O O O O O Si Si O O O O Si Si O O Si O O O O Si O O Hf O Hf O O O O O O O Hf Hf O Hf O O O O O O O O O O O Hf O Hf O O O Hf Hf O Hf O Hf O O O O Hf O O O O O Hf Hf Hf O Hf O Hf O O O O O Hf Hf O Hf Hf Hf O Hf O Hf O O O O O Ra O O Ge O Ra O Ra O Ge Ra O O Ge O Ge", "tags": "10011010111001110001011000111001110010000001100101111000100010110011111012112111111111122212211122222221211122212221212122211111222121122221112211111111111111111111", "positions_angstrom": [[4.614, 3.178, 12.278], [8.084, 5.656, 6.806], [2.458, 1.23, 8.002], [1.869, 3.617, 11.554], [4.085, 6.096, 10.119], [4.621, 7.228, 5.711], [2.328, 3.28, 10.036], [8.967, 0.831, 7.39], [0.333, 6.751, 15.706], [5.962, 8.156, 10.793], [2.546, 0.831, 11.592], [7.81, 8.662, 7.007], [7.625, 8.585, 8.64], [8.627, 6.353, 11.009], [3.131, 6.339, 11.414], [6.654, 9.229, 9.788], [8.011, 5.58, 8.434], [2.859, 3.557, 5.973], [8.404, 7.239, 6.479], [8.029, 5.674, 12.368], [5.014, 1.647, 7.449], [8.77, 6.321, 13.65], [0.315, 3.809, 11.883], [6.356, 9.006, 6.375], [0.539, 3.223, 8.17], [4.599, 8.04, 8.174], [5.276, 1.984, 11.378], [9.283, 4.101, 9.907], [6.435, 5.941, 12.283], [5.016, 5.669, 6.125], [3.93, 6.607, 8.6], [7.513, 10.198, 10.741], [1.234, 7.392, 9.422], [2.607, 4.955, 12.058], [9.648, 1.973, 6.442], [4.716, 5.544, 7.703], [1.515, 0.726, 10.355], [10.43, 6.488, 9.158], [6.643, 5.344, 6.041], [5.637, 10.237, 8.964], [2.336, 6.854, 8.358], [2.965, 3.714, 7.584], [6.07, 1.26, 8.596], [5.857, 2.602, 14.652], [5.684, 7.376, 12.199], [10.417, 3.417, 6.652], [4.815, 8.59, 6.645], [8.688, 0.336, 11.642], [9.85, 0.458, 8.685], [9.964, 9.931, 11.184], [8.493, 0.344, 13.262], [9.102, 1.831, 11.164], [1.831, 7.17, 10.923], [3.967, 4.629, 5.378], [7.546, 1.38, 7.948], [0.984, 8.976, 9.25], [6.659, 8.955, 14.794], [3.644, 0.997, 6.86], [3.87, 9.921, 6.43], [9.304, 4.615, 6.421], [4.107, 0.844, 11.18], [1.226, 3.705, 5.669], [9.101, 5.677, 9.613], [9.354, 3.389, 11.341], [8.76, 9.914, 6.602], [3.258, 1.998, 5.613], [0.285, 10.29, 9.831], [6.271, 8.134, 13.483], [5.855, 2.256, 9.883], [8.263, 4.063, 12.34], [3.281, 1.526, 14.717], [2.073, 2.758, 8.537], [8.051, 1.65, 15.321], [3.178, 9.576, 22.633], [10.13, 4.256, 20.212], [9.448, 4.205, 15.474], [1.426, 8.462, 22.918], [8.451, 8.582, 20.788], [5.001, 5.666, 20.937], [1.349, 8.477, 20.734], [7.379, 0.708, 19.738], [9.591, 9.566, 17.049], [3.117, 2.095, 17.991], [3.476, 7.189, 19.017], [3.124, 5.935, 20.42], [3.083, 2.417, 19.893], [9.975, 1.556, 16.915], [10.177, 0.549, 24.021], [8.425, 4.647, 24.447], [4.924, 4.646, 24.455], [6.036, 10.423, 14.501], [8.428, 1.841, 24.396], [1.428, 9.901, 24.445], [6.724, 4.707, 19.221], [8.802, 5.828, 20.524], [1.236, 3.06, 20.714], [10.176, 9.577, 22.632], [8.425, 9.899, 24.447], [4.926, 7.089, 24.398], [3.178, 5.796, 24.023], [10.173, 1.799, 22.437], [3.178, 0.546, 24.024], [1.423, 7.091, 24.39], [8.531, 3.096, 20.796], [1.422, 1.842, 24.394], [8.048, 8.116, 17.198], [10.177, 7.379, 20.301], [0.952, 5.799, 20.283], [6.676, 0.547, 24.024], [3.179, 4.327, 22.632], [8.424, 3.211, 22.921], [8.247, 9.045, 15.162], [6.672, 4.328, 22.634], [3.178, 1.8, 22.441], [4.927, 9.898, 24.451], [3.229, 9.228, 19.641], [6.671, 7.05, 22.442], [4.926, 8.531, 20.906], [6.674, 9.578, 22.631], [2.158, 9.145, 17.903], [10.176, 7.049, 22.437], [8.425, 8.462, 22.921], [6.675, 5.796, 24.025], [0.731, 8.417, 16.877], [4.969, 2.696, 20.619], [9.607, 0.317, 15.344], [6.892, 7.79, 18.88], [6.531, 9.497, 20.154], [1.429, 4.649, 24.447], [3.177, 7.05, 22.44], [4.93, 1.84, 24.4], [4.979, 10.004, 18.974], [8.428, 7.088, 24.391], [6.773, 6.263, 20.392], [8.663, 2.994, 16.897], [10.177, 4.325, 22.632], [4.926, 8.46, 22.922], [1.428, 3.211, 22.92], [10.177, 5.797, 24.02], [6.134, 8.396, 16.234], [6.798, 2.713, 19.838], [9.831, 3.805, 18.339], [4.925, 3.21, 22.924], [6.675, 1.802, 22.44], [6.547, 1.51, 12.243], [2.263, 10.232, 12.748], [1.123, 9.744, 15.285], [4.087, 7.156, 12.43], [1.595, 3.526, 16.489], [3.139, 4.416, 19.195], [8.077, 6.354, 16.392], [1.865, 0.532, 14.262], [9.92, 7.558, 18.306], [5.012, 0.846, 16.85], [2.232, 2.253, 12.349], [4.976, 5.633, 17.253], [3.7, 4.307, 14.98], [9.364, 5.916, 15.25], [10.263, 0.562, 19.999], [6.95, 2.577, 17.81], [0.436, 1.503, 14.341], [4.268, 3.013, 14.037], [2.435, 0.486, 20.077], [6.948, 1.339, 13.948]]}, "run_times": ["melt and quench of 2 cells with the learned potential PET-MAD, 64 runs (164 atoms): 2,034 to 4,594 s each on 4 vCPUs (AMD EPYC, Intel Xeon).", "r²SCAN relaxation, 128 runs (164 atoms): 271 to 3,019 s each on 16 vCPUs (AMD EPYC, Intel Xeon).", "HSE06 single point, 4 runs (164 atoms): 438 to 837 s each on 16 vCPUs (AMD EPYC, Intel Xeon)."]}